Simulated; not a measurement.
{"formula": "Rb2AgCuCl6", "space_group": "I4/mmm", "property": "relaxed structure and formation energy", "method": {"name": "r²SCAN+rVV10", "program": "dft", "known_error": "On compounds with a large volume per atom in our tests, it missed measured formation enthalpies by 0.06 eV per atom and volumes by 1.7% on average. Its competing phases and elements may have used any of our builds. Put on one zero, their energies agreed within 0.13 meV per atom in nine of ten, but about one magnetic run in fifty ended in another state."}, "notes": ["A learned potential took the relaxation's first steps, and DFT finished it. No distortion of lower symmetry was looked for, except any that an order of spins or orbitals brings, so the crystal may be unstable against one.", "The hull is built from a list of measured and predicted phases of these elements, in the same method. Most of those were relaxed by a learned potential and then loosely by DFT, which in a few left the potential's cell as it was.", "In our tests the cohesive energies of 22 transition metals missed by 0.4 eV per atom on average, and a compound carries its elements' errors in proportion.", "The states at the Fermi level are averaged over about 0.1 eV.", "A label such as Cl1 counts that element's sites, in the structure's order.", "The formation energy is relative to bcc Rb, fcc Ag, fcc Cu and Cl₂ molecules.", "Our list of phases has no other structure of this formula, so none was compared.", "r²SCAN binds monovalent Cu in halides too weakly against divalent Cu and the metal, by 0.3 to 0.5 eV for each Cu atom in our tests against measurement. So it makes the real CuCl, CuBr and CuI unstable, and halides with less Cu too stable.", "By the formula's charges, there are holes on its Cu, its Ag or its anions, which r²SCAN+rVV10 may spread too far. So the real crystal may have moments or a gap, as most other salts with such holes do in our calculations."], "structure": {"cell": {"a": 6.94, "c": 10.112}, "sites": [["Rb", "4d", 0, 0.5, 0.25], ["Ag", "2a", 0, 0, 0], ["Cu", "2b", 0, 0, 0.5], ["Cl", "4e", 0, 0, 0.2406], ["Cl", "8h", 0.2674, 0.2674, 0]], "relaxed_in": "r²SCAN+rVV10", "before_relaxation": {"source": "a calculated one from the Alexandria database", "space_group": "I4/mmm", "cell": {"a": 7.092, "c": 10.84}, "sites": [["Rb", "4d", 0, 0.5, 0.25], ["Ag", "2a", 0, 0, 0], ["Cu", "2b", 0, 0, 0.5], ["Cl", "4e", 0, 0, 0.2236], ["Cl", "8h", 0.2756, 0.2756, 0]]}}, "values": {"formation_energy_eV_per_atom": -1.409, "energy_above_hull_meV_per_atom": 0, "cohesive_energy_eV_per_atom": 3.09, "band_gap_eV": 0.0, "states_at_fermi_level_per_eV_per_atom": 0.18, "unenhanced_sommerfeld_coefficient_mJ_per_K2_per_mol_of_atoms": 0.43, "density_g_per_cm3": 3.78, "volume_Å3_per_atom": 24.35, "magnetic_order": "none", "list_of_orders": [{"order": "parallel spins (0.2 μB on Cu)", "energy_meV_per_magnetic_atom": -4.9}, {"order": "no moments", "energy_meV_per_magnetic_atom": 0}], "dimensions_of_bonding": 3, "is_polar": false, "nearest_neighbours_Å": {"Cu–Cl": 2.28, "Ag–Cl": 2.43, "Rb–Cl": 3.47}, "neighbours": {"Rb": "12 Cl (4 at 3.47 and 8 at 3.53 Å) [RbCl₁₂ cuboctahedron]", "Ag": "6 Cl (2 at 2.43 and 4 at 2.62 Å) [AgCl₆ octahedron]", "Cu": "6 Cl (4 at 2.28 and 2 at 2.62 Å) [CuCl₆ octahedron, uneven bonds]", "Cl1": "1 Ag at 2.43 Å, 1 Cu at 2.62 Å (Ag–Cl–Cu 180°) and 4 Rb at 3.47 Å", "Cl2": "1 Cu at 2.28 Å, 1 Ag at 2.62 Å (Cu–Cl–Ag 180°) and 4 Rb at 3.53 Å"}, "lowest_mixture_of_other_formulas": [{"formula": "RbAgCl3", "space_group": "Pm-3m", "share_of_atoms": 0.5, "formation_energy_eV_per_atom": -1.366, "structure_is_from": "the Materials Project"}, {"formula": "RbCuCl3", "space_group": "I4/mcm", "share_of_atoms": 0.5, "formation_energy_eV_per_atom": -1.451, "structure_is_from": "the Materials Project"}], "energy_above_that_mixture_meV_per_atom": -1}, "notes_on_the_results": {"notes": ["Through its 6 Cl, Ag shares corners with 6 Cu. Through its 6 Cl, Cu shares corners with 6 Ag. That count leaves out Rb.", "This is the lowest state found from seven collinear starts. The list's distances and energies, per Cu, are from rougher runs with fewer k-points, on the structure relaxed from parallel spins. With the two compared states relaxed and with the full k-points, the lowest of them loses its moments.", "It has no gap, as the valence and conduction bands overlap, by at least 0.63 eV."]}, "run_times": {"relaxation_and_ground_state": ["The learned potential PET-MAD, first guess at the structure, which DFT may not use (10 atoms): 8 s on 4 vCPUs (Intel Xeon).", "r²SCAN+rVV10 single point, 7 runs (10 atoms): from 8 s (5×5×5 k-mesh, light settings) to 18 s (5×5×5 k-mesh, spin-polarised, light settings) on 4 vCPUs (Intel Xeon), summing to 99 s.", "r²SCAN+rVV10 single point, 6 runs (20 atoms, 64 k-points, spin-polarised, light settings): 8 to 52 s each on 16 vCPUs, summing to 2.2 min.", "r²SCAN+rVV10 relaxation, 8 runs (10 atoms): from 6 s (7×7×7 k-mesh, 4 steps) to 34 s (144 k-points, spin-polarised, 11 steps) on 16 vCPUs, summing to 2.7 min.", "r²SCAN+rVV10 single point with band energies, 2 runs (10 atoms, 200 k-points): 9 s (bands at 106 k-points) and 15 s (bands at 308 k-points) on 16 vCPUs (Intel Xeon).", "r²SCAN+rVV10 single point with band energies, 2 runs (10 atoms, 200 k-points): 13 s (bands at 11 k-points) and 19 s (bands at 24 k-points) on 4 vCPUs (Intel Xeon).", "Together these used 95 vCPU-minutes."]}}